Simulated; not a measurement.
{"formula": "RbW3Cl9", "space_group": "P-3", "property": "band gap", "method": {"name": "HSE06, without phonons or spin–orbit coupling", "program": "dft", "known_error": "In our one test on a magnet of a 4d or 5d metal HSE06's gap was about 2 eV wider than the measured one, and in 44 magnetic insulators of 3d metals it missed by 0.7 eV on average."}, "notes": ["Those differ slightly, which adds to the error of any difference between the runs, and can by itself fail a check.", "The least direct gap is taken within one spin.", "Spin–orbit coupling, which is left out, may change this gap.", "An atomic sphere holds only a third to three quarters of a 4d or 5d ion's spin.", "The remaining notes are on the crystal's structure and ground state.", "The gap in r²SCAN+U may be too narrow, but a U on Mo or W can also open a gap in a crystal that is really a metal.", "The magnetic orders were compared without spin–orbit coupling, which is strong on W, and can change which is lowest.", "r²SCAN+U can choose the wrong magnetic order, or give one to a crystal that really has none."], "caution": "The crystal's structure or ground state is in some doubt; see the notes after the results.", "structure": {"cell": {"a": 9.477, "c": 8.735}, "sites": [["Rb", "2d", "1/3", "2/3", 0.0684], ["W", "6g", 0.0237, 0.2021, 0.6465], ["Cl", "6g", 0.0257, 0.2209, 0.1788], ["Cl", "6g", 0.0458, 0.4206, 0.807], ["Cl", "6g", 0.1685, 0.7524, 0.5004]], "relaxed_in": "r²SCAN+U (U = 3 eV on W)", "starting_structure": "a measured one from the Crystallography Open Database"}, "values": {"band_gap_eV": 1.41, "gap_type": "between opposite spins", "valence_top_at": "L", "conduction_bottom_at": "Γ", "least_direct_gap_eV": 1.49, "least_direct_gap_at": "L", "band_gap_with_spin_orbit_eV": null, "sizes_of_the_largest_moments_within_atomic_spheres_μB": {"W": 1.06}}, "ground_state": {"method": "r²SCAN+U", "program": "dft", "energy_above_hull_meV_per_atom": 142, "band_gap_eV": 2.12, "band_gap_with_spin_orbit_eV": 1.92, "magnetic_order": "ferrimagnetic"}, "notes_on_the_results": {"notes": ["The valence top is in the spin of the positive moments, and the conduction bottom in the other.", "HSE06 with spin–orbit coupling isn't set up here for magnets. The change that the coupling makes in r²SCAN+U would leave a gap of 1.21 eV, but what it does to this partly filled shell there needn't hold in HSE06.", "The remaining notes are on the crystal's structure and ground state.", "Its volume ends 8% larger than in the measured structure from which it began, which is beyond the usual error.", "The lowest calculated mixture of competing phases rests on the fitted energy of W, with which that metal's compounds are usually off by 0.1 eV for each of its atoms, and seldom by over 0.3. Alloys and other metal-rich compounds of W are left out in r²SCAN+U, and one of them might lower the mixture.", "Its opposed W moments are equal, as in an antiferromagnet, and it counts as ferrimagnetic only because the cell that was calculated lacks the symmetry that relates their sites in the structure that is given.", "In its magnetic order, a distortion shifts atoms by up to 0.10 Å, which is averaged out in the structure that is given.", "A U works against bonds between atoms of Mo or W, and favours moments in their place: in our tests with r²SCAN, it removed the pairs of MoO₂'s measured structure, and took the real La₂Mo₂O₇ from 9 to 67 meV per atom above the hull. Here such atoms have moments and lie near enough to bond, so those moments, the structure and any gap may be false, and the crystal may seem more stable than it is."]}, "run_times": {"this_property": ["HSE06 single point with band energies (26 atoms, 18 k-points, bands at 10 k-points, spin-polarised): 3.6 min on 32 vCPUs (AMD EPYC).", "PBEsol+U single point, 2 runs (26 atoms, 8 k-points, spin-polarised): 18 to 29 s each on 4 vCPUs (AMD EPYC).", "PBEsol+U search for the lowest filling of the orbitals (26 atoms, 8 k-points, spin-polarised, light settings): 47 s on 4 vCPUs (AMD EPYC).", "HSE06 single point with band energies (26 atoms, 18 k-points, bands at 10 k-points, spin-polarised): 19 min on 32 vCPUs (AMD EPYC).", "Together these used 12 vCPU-hours."]}}